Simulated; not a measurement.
{"formula": "MgO", "space_group": "Fm-3m", "property": "Seebeck coefficient against doping and temperature", "of": {"carriers": "holes"}, "method": {"name": "Boltzmann equation at a constant relaxation time, on HSE06's bands with spin–orbit coupling, as our own script fitted them to its levels and r²SCAN's", "program": "The DFT code and BoltzTraP2 26.3.1", "known_error": "In our only tests with gaps over 1 eV in r²SCAN, on three oxides and TiCoSb, whose gaps reach 2.2 eV, it fell short of all 14 measured coefficients, typically by a third."}, "notes": ["BoltzTraP2 interpolated the bands from 113 k-points that symmetry leaves distinct, and misses further points near the edges by about 1 meV.", "Each mass is that of one parabolic band with as many holes and the same conductivity or Seebeck coefficient.", "While one sign of carrier conducts, the coefficient depends on how the relaxation time changes with energy, and not on its length. The second set of values has scattering in proportion to the density of states, which in doped crystals missed measurements by more, nearly always falling short, and sometimes had the wrong sign.", "Doping only moves the Fermi level in the static crystal's bands, which is crude at 10²¹ per cm³. Phonon drag and polarons are left out, and whether the crystal can be so doped or so heated isn't calculated.", "The remaining notes are on the crystal's structure and ground state.", "The gap in r²SCAN is typically 20 to 30% too narrow, by our tests."], "caution": "Some of these results are doubtful; see the notes after them.", "values": {"net_doping_per_cm3": [1e+18, 1e+19, 1e+20, 1e+21], "seebeck_coefficient_microvolt_per_K": {"300 K": [688, 490, 297, 129], "600 K": [790, 592, 394, 206], "900 K": [846, 648, 450, 257]}, "seebeck_coefficient_with_scattering_by_density_of_states_microvolt_per_K": {"300 K": [608, 411, 225, 90], "600 K": [725, 527, 332, 156], "900 K": [785, 587, 390, 202]}, "conductivity_over_relaxation_time_1e18_per_ohm_m_s": {"300 K": [0.012, 0.12, 1.2, 12], "600 K": [0.012, 0.12, 1.2, 12], "900 K": [0.012, 0.12, 1.2, 12]}, "fermi_level_below_the_valence_band_top_eV": {"300 K": [-0.13, -0.07, -0.01, 0.08], "600 K": [-0.33, -0.21, -0.09, 0.05], "900 K": [-0.55, -0.37, -0.19, 0.0]}, "conductivity_mass_in_electron_masses": {"300 K": [2.4, 2.4, 2.4, 2.3], "600 K": [2.3, 2.3, 2.3, 2.3], "900 K": [2.3, 2.3, 2.3, 2.3]}, "seebeck_mass_in_electron_masses": {"300 K": [4.5, 4.5, 4.6, 5.0], "600 K": [5.0, 5.0, 5.0, 5.1], "900 K": [5.1, 5.1, 5.1, 5.2]}, "highest_power_factor_over_relaxation_time_1e10_W_per_m_K2_s": {"300 K": 20, "600 K": 52, "900 K": 81}, "doping_at_that_power_factor_per_cm3": {"300 K": 1e+21, "600 K": 1e+21, "900 K": 1e+21}, "seebeck_coefficient_at_that_power_factor_microvolt_per_K": {"300 K": 129, "600 K": 206, "900 K": 257}, "gap_of_these_bands_eV": 6.53}, "structure": {"cell": {"a": 4.204}, "sites": [["Mg", "4a", 0, 0, 0], ["O", "4b", 0.5, 0.5, 0.5]], "relaxed_in": "r²SCAN", "starting_structure": "a measured one from the Crystallography Open Database"}, "ground_state": {"method": "r²SCAN", "program": "dft", "energy_above_hull_meV_per_atom": 0, "magnetic_order": "none"}, "notes_on_the_results": {"notes": ["The bands are r²SCAN's, corrected by a fit to HSE06's own levels at 68 k-points. Near the edges the fit misses a point that is left out of it by about 1 meV, on average.", "The bands have a gap of 6.53 eV, against a gap of 5.67 eV in r²SCAN with spin–orbit coupling.", "Within 0.3 eV of their top, the valence bands have maxima at Γ (one valley, shared by 2 bands) and at Γ (one valley, 0.04 eV lower).", "The highest power factor is sought among the dopings of 10¹⁷ to 10²¹ per cm³ that give the coefficient the carriers' own sign, and leave the Fermi level within 0.5 eV of the gap. At 300, 600 and 900 K it is still rising at one of those limits.", "The remaining notes are on the crystal's structure and ground state.", "Learned potentials relaxed some other structures of this formula and put them higher, and DFT didn't calculate them, so one may still be lower."]}, "run_times": {"this_property": ["r²SCAN+SOC single point with band energies, 4 runs (2 atoms, 8×8×8 k-mesh): from 2 s (bands at 11 k-points) to 5 s (bands at 49 k-points) on 4 vCPUs (AMD EPYC), summing to 12 s.", "Gaussian-process model of a hybrid's correction to the bands, 3 runs: 1 s each on 4 vCPUs (AMD EPYC), summing to 3 s.", "HSE06+SOC single point with band energies, 2 runs (2 atoms, 7×7×7 k-mesh, light settings): 19 s (bands at 20 k-points) and 33 s (bands at 28 k-points) on 16 vCPUs (AMD EPYC).", "BoltzTraP2, band interpolation and Boltzmann transport (2 atoms, 4 bands, 113 irreducible k-points): 8 s on 4 vCPUs (AMD EPYC).", "BoltzTraP2, band interpolation and search for valleys (2 atoms, 4 bands, 113 irreducible k-points): 5 s on 4 vCPUs (AMD EPYC).", "Together these used 16 vCPU-minutes."]}}